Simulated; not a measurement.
{"formula": "BaB4O7", "space_group": "Pnma", "property": "electronic permittivity and Born charges", "method": {"name": "HSE06 perturbation theory, with the ions held, on the structure from r²SCAN", "program": "dft", "known_error": "In our tests of HSE06 on 19 crystals without moments, the electronic permittivity was typically 2% from the measured one, and at worst 35% too low."}, "notes": ["The indices and the reflectance, at normal incidence, hold well below the gap and above the vibrations, and the polarisability is by Clausius and Mossotti's relation. A single permittivity is a mean over directions, and the single index and the reflectance follow from the mean electronic permittivity. The principal indices are listed lowest first, and the birefringence is their spread.", "Tensors have x along a and y in the plane of a and b, and a Born tensor is that of the atom at its site's listed position, with a row for each direction of the field. An element's sites are numbered in the structure's order.", "The structure's stability wasn't tested in HSE06.", "The remaining notes are on the crystal's structure and ground state.", "The measured crystal that matches it was made under high pressure, and may be only metastable at normal pressure.", "The gap in r²SCAN is typically 20 to 30% too narrow, by our tests."], "structure": {"cell": {"a": 9.014, "b": 10.997, "c": 4.306}, "sites": [["Ba", "4c", 0.1473, 0.25, 0.2297], ["B", "8d", 0.0894, 0.6264, 0.2062], ["B", "8d", 0.1578, 0.0005, 0.7216], ["O", "4c", 0.3665, 0.25, 0.7861], ["O", "8d", 0.0634, 0.1045, 0.7041], ["O", "8d", 0.1089, 0.6059, 0.8748], ["O", "8d", 0.1957, 0.538, 0.3777]], "relaxed_in": "r²SCAN", "starting_structure": "a measured one from the Crystallography Open Database"}, "values": {"electronic_permittivity": 3.08, "refractive_index": 1.76, "principal_refractive_indices": [1.752, 1.756, 1.758], "birefringence": 0.005, "reflectance_below_the_gap": 0.075, "electronic_polarisability_Å3_per_formula_unit": 10.4, "electronic_permittivity_tensor": [[3.09, 0, 0], [0, 3.07, 0], [0, 0, 3.08]], "born_charges_e": [{"site": "Ba", "mean": 2.82, "tensor": [[2.87, 0, -0.05], [0, 2.76, 0], [-0.05, 0, 2.83]]}, {"site": "B1", "mean": 2.61, "tensor": [[2.68, -0.02, -0.12], [0.07, 2.68, 0.14], [0.05, -0.02, 2.47]]}, {"site": "B2", "mean": 2.58, "tensor": [[2.53, -0.23, 0.04], [-0.11, 2.63, -0.01], [0.01, -0.06, 2.58]]}, {"site": "O1", "mean": -1.89, "tensor": [[-1.49, 0, 0.14], [0, -2.76, 0], [0.16, 0, -1.43]]}, {"site": "O2", "mean": -1.91, "tensor": [[-2.36, 0.62, 0.2], [0.51, -1.9, 0.04], [0.21, 0, -1.48]]}, {"site": "O3", "mean": -1.86, "tensor": [[-1.55, 0.23, 0.3], [0.21, -1.87, -0.49], [0.25, -0.49, -2.16]]}, {"site": "O4", "mean": -1.88, "tensor": [[-1.98, 0.37, 0.24], [0.37, -1.54, 0.29], [0.14, 0.34, -2.11]]}]}, "measured": ["Measured on BaB4O7 (P21/c): refractive index 1.666 (powder, at 589 nm, greatest principal value, grain immersion in white light).", "Measured on BaB4O7 (P21/c): refractive index 1.594 (powder, at 589 nm, least principal value, grain immersion in white light)."], "ground_state": {"method": "r²SCAN", "program": "dft", "energy_above_hull_meV_per_atom": 0, "magnetic_order": "none"}, "run_times": {"this_property": ["HSE06 single point (48 atoms, 6 k-points): 18 s on 16 vCPUs (AMD EPYC).", "HSE06 DFPT permittivity and Born charges with their ground state (48 atoms, 6 k-points): 9.9 min on 16 vCPUs (AMD EPYC).", "Together these used 2.7 vCPU-hours."]}}